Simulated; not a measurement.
{"formula": "CoPd6Ag", "space_group": "P4/mmm", "property": "electric field gradients and quadrupole couplings", "method": {"name": "r²SCAN", "program": "our DFT code", "known_error": "In our tests on 74 crystals, none a known magnet or with a U, 83 quadrupole couplings lay typically 10% from the measured ones, but small ones can be far off, and in four salts with nearly degenerate d orbitals Fe's Mössbauer splittings were mostly 1.6 to 3 times too large."}, "notes": ["The gradients are for atoms at rest. Vzz is the tensor's principal value of largest size. A coupling is the size of eQVzz/h, for the isotope's tabulated quadrupole moment Q (Stone, IAEA, INDC(NDS)-0833, 2021). A site's number counts its element's sites in the structure's order.", "The gradients are those of the magnetic state, whose order, uneven filling of the orbitals or slight distortion can give a site a gradient or an asymmetry that the structure's symmetry forbids. Where it makes a site's atoms differ, the largest is given. An NQR line leaves out the hyperfine field of that order, which would split it.", "The remaining notes are on the crystal's structure and ground state.", "r²SCAN puts the magnetic metals Cr, Fe and Co too low in energy beside many of their compounds, so one that has been made can seem unstable, most of all where that element is among its competing phases.", "r²SCAN can give a metal moments that are too large, or that the real one lacks, and can choose the wrong order."], "caution": "Some of these results are doubtful; see the notes after them.", "values": {"sites": {"Co": {"Vzz_1e21_V_per_m2": -2.8, "asymmetry": 0.0, "Vzz_axis": "along c", "isotope": "59Co", "quadrupole_coupling_size_MHz": 28.4, "highest_NQR_line_MHz": 6.08}, "Pd1": {"Vzz_1e21_V_per_m2": 0.02}, "Pd2": {"Vzz_1e21_V_per_m2": 1.71, "asymmetry": 0.0, "isotope": "105Pd", "quadrupole_coupling_size_MHz": 27.4, "highest_NQR_line_MHz": 8.21}, "Pd3": {"Vzz_1e21_V_per_m2": 0.48, "asymmetry": 0.23, "isotope": "105Pd", "quadrupole_coupling_size_MHz": 7.6, "highest_NQR_line_MHz": 2.26}, "Ag": {"Vzz_1e21_V_per_m2": 0.6, "asymmetry": 0.0}}}, "structure": {"cell": {"a": 3.903, "c": 7.815}, "sites": [["Co", "1a", 0, 0, 0], ["Pd", "1c", 0.5, 0.5, 0], ["Pd", "1d", 0.5, 0.5, 0.5], ["Pd", "4i", 0, 0.5, 0.2395], ["Ag", "1b", 0, 0, 0.5]], "relaxed_in": "r²SCAN", "starting_structure": "a calculated one from the Alexandria database"}, "ground_state": {"method": "r²SCAN", "program": "our DFT code", "energy_above_hull_meV_per_atom": 25, "magnetic_order": "antiferromagnetic", "kind_of_order_is_decided_in_this_method": false}, "notes_on_the_results": {"notes": ["By Löwdin's projections, Co's d orbitals hold 7.49 electrons, and dxy + dx²−y² − (dxz + dyz)/2 − dz² is −0.10, with z along the axis of Vzz. These counts move charge from anions to cations, so they compare only between sites with like neighbours, and to about 0.03 electron. A positive imbalance makes Vzz more positive, but uneven p orbitals, which aren't counted, often outweigh it.", "The gradient at Pd1, Pd2 and Pd3 is what is left of large parts that cancel. In our repeats of gradients over 0.3 × 10²¹ V/m² that passed our other checks, our DFT code's and VASP's sizes differed by over a quarter at 3 of 36 sites of Pd and 12 of 55 of Pt.", "At Pd1, Pd2, Pd3 and Ag, a coarser mesh of k-points may change the gradient by up to a quarter, or by 0.04 × 10²¹ V/m² where it is small.", "At Pd1 the asymmetry comes out as 0.00, and 105Pd's coupling and highest NQR line as 0.34 and 0.102 MHz. Only Vzz is given as a value, and it shows only that the gradient is near zero, since in a metal so small a one may be mostly the k-mesh's noise.", "The remaining notes are on the crystal's structure and ground state.", "The magnetic order is undecided, since the lowest states are too close to rank with confidence."]}, "run_times": {"this_property": ["Our DFT code, r²SCAN single point with electric field gradients, 2 runs (16 atoms, spin-polarised): 40 s (392 k-points) and 42 s (768 k-points) on 16 vCPUs (AMD EPYC).", "Our DFT code, r²SCAN single point (16 atoms, 392 k-points, spin-polarised): 44 s on 16 vCPUs (AMD EPYC).", "Together these used 34 vCPU-minutes."]}}